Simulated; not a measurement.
{"formula": "LiTi2O4", "space_group": "P2/m", "property": "Raman spectrum", "method": {"name": "harmonic modes at Γ, from force constants by displacements in r²SCAN+U", "program": "The DFT code, with our own scripts for the modes and their symmetries", "known_error": "In our tests on 8 metals, half of 23 measured Raman lines were met within 2.1%, but three were 13 to 15% off; none of those crystals had an imaginary mode at Γ."}, "notes": ["Only a few kinds of bond are examined in naming a mode's motion, so it may also stretch others.", "The lines' areas aren't calculated.", "Scattering by magnons is left out.", "A negative frequency is an imaginary one.", "The k-points can move a metal's low modes far: in our tests a denser mesh raised one by half in one metal, and made a large imaginary one real in another.", "Wavevectors q are in the reciprocal axes of the conventional cell.", "The remaining notes are on the crystal's structure and ground state.", "The crystal's structure is within 0.1 Å of space group C2/m.", "r²SCAN+U can choose the wrong magnetic order, or give one to a crystal that really has none.", "A U can give moments to a compound with one d electron that really has none, as it does the metal SrVO₃, and VO₂, whose ions really pair.", "With a U, an order of the d orbitals can distort a crystal far more than it really does."], "caution": "Some of these results are doubtful; see the notes after them.", "structure": {"cell": {"a": 5.99, "b": 5.915, "c": 8.477, "beta": 90.53}, "sites": [["Li", "2m", 0.2448, 0, 0.3725], ["Li", "2n", 0.2529, 0.5, 0.1234], ["Ti", "1a", 0, 0, 0], ["Ti", "1d", 0.5, 0, 0], ["Ti", "1f", 0, 0.5, 0.5], ["Ti", "1h", 0.5, 0.5, 0.5], ["Ti", "4o", 0.2533, 0.2521, 0.7505], ["O", "2m", 0.0269, 0, 0.7656], ["O", "2m", 0.4809, 0, 0.767], ["O", "2n", 0.0235, 0.5, 0.7335], ["O", "2n", 0.4762, 0.5, 0.7391], ["O", "4o", 0.2452, 0.2748, 0.5146], ["O", "4o", 0.2582, 0.2298, 0.9821]], "relaxed_in": "r²SCAN+U (U = 1.4 eV on Ti)", "starting_structure": "a measured one from the Crystallography Open Database"}, "values": {"lines_allowed_by_symmetry": 36, "strongest_line_cm-1": null, "strongest_line_percent_of_area": null, "strongest_line_efficiency_1e-9_per_cm_per_sr": null, "total_efficiency_1e-9_per_cm_per_sr": null, "lines": [{"frequency_cm-1": -465, "symmetry": "Bg", "kinetic_energy_and_motion": "O 97%; stretches Ti–O"}, {"frequency_cm-1": 90, "symmetry": "Bg", "kinetic_energy_and_motion": "Ti 79%, O 20%"}, {"frequency_cm-1": 126, "symmetry": "Bg", "kinetic_energy_and_motion": "Ti 67%, O 32%"}, {"frequency_cm-1": 161, "symmetry": "Ag", "kinetic_energy_and_motion": "Ti 75%, O 23%"}, {"frequency_cm-1": 187, "symmetry": "Ag", "kinetic_energy_and_motion": "Ti 61%, O 30%"}, {"frequency_cm-1": 211, "symmetry": "Bg", "kinetic_energy_and_motion": "Ti 72%, O 25%"}, {"frequency_cm-1": 311, "symmetry": "Ag", "kinetic_energy_and_motion": "Ti 43%, Li 37%, O 20%"}, {"frequency_cm-1": 314, "symmetry": "Bg", "kinetic_energy_and_motion": "O 58%, Ti 38%"}, {"frequency_cm-1": 323, "symmetry": "Bg", "kinetic_energy_and_motion": "O 64%, Li 32%"}, {"frequency_cm-1": 331, "symmetry": "Bg", "kinetic_energy_and_motion": "O 70%, Li 25%"}, {"frequency_cm-1": 338, "symmetry": "Ag", "kinetic_energy_and_motion": "Li 83%, O 15%; stretches Li–O"}, {"frequency_cm-1": 349, "symmetry": "Bg", "kinetic_energy_and_motion": "O 62%, Li 26%; stretches Ti–O"}, {"frequency_cm-1": 355, "symmetry": "Ag", "kinetic_energy_and_motion": "Li 70%, O 29%"}, {"frequency_cm-1": 359, "symmetry": "Ag", "kinetic_energy_and_motion": "Li 53%, O 28%, Ti 19%"}, {"frequency_cm-1": 370, "symmetry": "Ag", "kinetic_energy_and_motion": "Li 66%, O 32%; stretches Li–O"}, {"frequency_cm-1": 372, "symmetry": "Bg", "kinetic_energy_and_motion": "O 78%, Li 19%; stretches Ti–O"}, {"frequency_cm-1": 378, "symmetry": "Bg", "kinetic_energy_and_motion": "Li 66%, O 33%; stretches Li–O"}, {"frequency_cm-1": 393, "symmetry": "Ag", "kinetic_energy_and_motion": "O 76%, Li 24%"}, {"frequency_cm-1": 405, "symmetry": "Bg", "kinetic_energy_and_motion": "O 94%; stretches Ti–O"}, {"frequency_cm-1": 411, "symmetry": "Ag", "kinetic_energy_and_motion": "O 80%; stretches Ti–O"}, {"frequency_cm-1": 419, "symmetry": "Ag", "kinetic_energy_and_motion": "O 93%; stretches Ti–O"}, {"frequency_cm-1": 422, "symmetry": "Bg", "kinetic_energy_and_motion": "O 80%, Li 17%; stretches Ti–O"}, {"frequency_cm-1": 431, "symmetry": "Bg", "kinetic_energy_and_motion": "O 96%; stretches Ti–O"}, {"frequency_cm-1": 439, "symmetry": "Ag", "kinetic_energy_and_motion": "O 94%; stretches Ti–O"}, {"frequency_cm-1": 454, "symmetry": "Ag", "kinetic_energy_and_motion": "O 92%"}, {"frequency_cm-1": 464, "symmetry": "Ag", "kinetic_energy_and_motion": "O 83%"}, {"frequency_cm-1": 472, "symmetry": "Bg", "kinetic_energy_and_motion": "O 98%"}, {"frequency_cm-1": 494, "symmetry": "Ag", "kinetic_energy_and_motion": "O 88%; stretches Ti–O"}, {"frequency_cm-1": 501, "symmetry": "Ag", "kinetic_energy_and_motion": "O 93%; stretches Ti–O"}, {"frequency_cm-1": 504, "symmetry": "Bg", "kinetic_energy_and_motion": "O 91%; stretches Ti–O"}, {"frequency_cm-1": 521, "symmetry": "Ag", "kinetic_energy_and_motion": "O 80%, Ti 18%; stretches Ti–O"}, {"frequency_cm-1": 549, "symmetry": "Ag", "kinetic_energy_and_motion": "O 87%; stretches Ti–O"}, {"frequency_cm-1": 569, "symmetry": "Ag", "kinetic_energy_and_motion": "O 77%, Ti 21%; stretches Ti–O"}, {"frequency_cm-1": 574, "symmetry": "Ag", "kinetic_energy_and_motion": "O 90%"}, {"frequency_cm-1": 584, "symmetry": "Ag", "kinetic_energy_and_motion": "O 89%; stretches Ti–O"}, {"frequency_cm-1": 636, "symmetry": "Ag", "kinetic_energy_and_motion": "O 100%"}], "optical_modes_by_where_symmetry_allows_them": {"Raman": "21Ag + 15Bg", "infrared": "18Au + 27Bu"}}, "measured": ["The measured highest Raman-active phonon that isn't an LO mode is 625 cm⁻¹, at 294 K, by Raman scattering, on a single-crystalline film (Chen et al., arXiv:1705.05568, 2017).", "A measured frequency includes anharmonicity, which a harmonic one leaves out, and a mode that the measurement doesn't see can lie higher."], "ground_state": {"method": "r²SCAN+U", "program": "dft", "energy_above_hull_meV_per_atom": 2, "magnetic_order": "ferrimagnetic", "kind_of_order_is_decided_in_this_method": false}, "notes_on_the_results": {"notes": ["In r²SCAN+U the crystal has no gap, so any laser would be in resonance.", "An imaginary frequency means that in r²SCAN+U the crystal would distort along that vibration. Moving the atoms along the vibration at 513i cm⁻¹ would lower the space group to P2.", "An imaginary mode, Au at 513i cm⁻¹, isn't Raman-active, and so isn't among the lines.", "Its harmonic spectrum, by frozen waves, has a mode of 535i cm⁻¹ at q = (1/2, 0, 1/2), so the crystal may distort at 0 K, and all of this is for the undistorted structure. r²SCAN can invent an imaginary mode in a magnetic metal: in our test it gave a stable ferromagnet (hcp Co) a large one, in two programs.", "The remaining notes are on the crystal's structure and ground state.", "The crystal's relaxation began in space group Fd-3m with 14 atoms in the primitive cell, and didn't keep that symmetry.", "The magnetic order is undecided, since the runs disagree on how the lowest states rank.", "Against the structure on which the magnetic orders were first compared, the lowest one's relaxation strains the crystal by up to 2.0% and shifts atoms by up to 0.08 Å.", "The crystal comes out as a metal with its U, which suits insulators: a U favours moments, and an order of charges or orbitals that would open a gap can be missed."]}, "run_times": {"this_property": ["r²SCAN+U finite-difference Γ-point phonons with their ground state (28 atoms, 294 k-points, spin-polarised): 3.3 h on 16 vCPUs (AMD EPYC)."]}}